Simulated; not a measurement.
{"formula": "Ca4Al6O13", "space_group": "I-43m", "property": "a calculation that gave no result", "of": {"calculation": "a search for hops corrected by DFT", "settings": {"ion": "Ca", "by": "interstitial", "directions": 1}}, "method": {"name": "a search for hops corrected by DFT, for the crystal as relaxed in r²SCAN", "program": "UPET 0.3.1, and the DFT code"}, "notes": ["The remaining notes are on the crystal's structure and ground state.", "The gap in r²SCAN is typically 20 to 30% too narrow, by our tests."], "caution": "The crystal's structure or ground state is in some doubt; see the notes after the results.", "structure": {"cell": {"a": 8.795}, "sites": [["Ca", "8c", 0.1538, 0.1538, 0.1538], ["Al", "12d", 0.25, 0.5, 0], ["O", "2a", 0, 0, 0], ["O", "24g", 0.1397, 0.1397, 0.4101]], "relaxed_in": "r²SCAN", "starting_structure": "a calculated one from the Materials Project"}, "ground_state": {"method": "r²SCAN", "program": "dft", "energy_above_hull_meV_per_atom": 38, "magnetic_order": "none"}, "notes_on_the_results": {"notes": ["No barrier is given for interstitial Ca, since DFT didn't settle the saddle in 10 steps from the learned potential's structure. The search ran in the learned potential PET-MAD, in a supercell of 46 atoms that repeats every 8.8 Å, with the crystal's lattice held. The interstitial is made by adding Ca²⁺, against a uniform background charge. As the potential relaxes it, without DFT, the interstitial is at (0.29, 0.36, 0.36), with 4 O at 2.30 to 2.49 Å, 2 more O at 2.78 Å and 4 Al at 3.03 to 3.26 Å. Energies are counted from the interstitial's lowest form, and the potential's values, with the same correction for the cell's size, are in brackets. Those values, all of the potential's other figures below and the lengths of the hops come from structures that the potential relaxed and DFT didn't. The hops calculated in r²SCAN are one in which 2 atoms move together, by 2.82 and 2.64 Å, with its saddle at 1.16 eV (0.96); one in which 2 atoms move together, by 3.23 and 2.82 Å, at 1.20 eV (0.88); another in which 2 atoms move together, by 2.82 and 2.64 Å, at 1.22 eV (0.94); one of 5.18 Å, at 1.22 eV (0.93). DFT's steps broke off before they had settled the saddle at 1.16 eV, so that energy is only the last step's, and is no result. The potential's own energies, on structures that it relaxed and DFT didn't, give 0.88 eV. Taken as they stand, DFT's give a path in all three directions at 1.16 eV, which includes +0.11 eV for the cell's size, from structures that the potential relaxed and DFT didn't. That figure comes from a run that broke down, so it is no result. In the supercell the potential has 0.78 eV for the saddle that limits its own easiest path, and on the same structures, with no atom moved, a second potential, PET-OMat, has 0.60 eV.", "The remaining notes are on the crystal's structure and ground state.", "Learned potentials relaxed some other structures of this formula and put them higher, and DFT didn't calculate them, so one may still be lower."]}, "run_times": {"this_calculation": ["The learned potential PET-MAD, relaxations and nudged elastic bands for an interstitial's hops, then single points of the smaller cell in PET-OMat (47 atoms, at least 15 paths, minima and saddles relaxed again with 185 atoms): 27 min on 16 vCPUs (AMD EPYC).", "The learned potential PET-MAD, finite-difference Hessian to precondition DFT's steps, 5 runs (47 atoms): 28 to 44 s each on 4 vCPUs, summing to 3.3 min.", "r²SCAN single point, 45 runs (47 atoms, 1 k-point, charged cell): 10 to 21 s each on 4 vCPUs (AMD EPYC), summing to 10 min.", "Together these used 8.1 vCPU-hours."]}}